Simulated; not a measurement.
{"formula": "Bi6TeO12", "space_group": "R-3", "property": "point defect", "of": {"defect": "interstitial Bi"}, "method": {"name": "HSE06 supercell at one k-point, with the atoms held where r²SCAN+rVV10 left them after a search in PBEsol, and corrected for its size", "program": "VASP 6.6.1, with our DFT code for the band gap and the permittivities, and pydefect 0.10.1 for the correction", "known_error": "This sort of defect wasn't checked systematically, but donors' levels deeper than 0.1 eV were 0.3 eV from measured ones on average, and anion vacancies' 0.5 eV."}, "notes": ["Charges from +5 to +1 were calculated, in a supercell of 76 atoms whose images lie 10.4 Å apart. There, at one mean-value k-point, away from Γ, VASP relaxed 19 defect structures with PBEsol, and then, with r²SCAN+rVV10, the best at each charge that the defect held. A relaxation stops, often at its first step in the second functional, once it is predicted to gain under 4 meV more in the first or 8 meV in the second, and that gain is counted. One that runs out of steps may have up to 50 meV left. The size correction (after Kumagai and Oba) uses a static permittivity of 21 to 40 by axis.", "Only its likeliest places were calculated, so a lower one may have been missed. Only the nearest neighbours are listed, so longer bonds may be left out.", "In such a compound of Bi, HSE06's gap may be too wide as well as too narrow, and the levels' depths err with it.", "The remaining notes are on the crystal's structure and ground state.", "Without spin–orbit coupling, a wide gap in r²SCAN+rVV10 of an oxide of Bi is typically within about 10% of the measured edge of absorption.", "With spin–orbit coupling a gap in r²SCAN+rVV10 is usually too narrow, so it needn't be nearer the real one than the gap without."], "caution": "Some of these results are doubtful; see the notes after them.", "values": {"host_band_gap_eV": 3.52, "stable_charges": null, "transition_levels": [{"charges": "+5/+3", "above_valence_band_eV": null, "below_conduction_band_eV": null}, {"charges": "+3/+1", "above_valence_band_eV": 1.96, "below_conduction_band_eV": 1.56}, {"charges": "+1/0", "above_valence_band_eV": null, "below_conduction_band_eV": null}]}, "structure": {"cell": {"a": 10.41, "c": 9.317}, "sites": [["Bi", "18f", 0.0465, 0.2393, 0.6558], ["Te", "3a", 0, 0, 0], ["O", "18f", 0.0428, 0.172, 0.8845], ["O", "18f", 0.039, 0.2019, 0.3902]], "relaxed_in": "r²SCAN+rVV10", "starting_structure": "a calculated one from the Open Quantum Materials Database"}, "ground_state": {"method": "r²SCAN+rVV10", "program": "our DFT code", "energy_above_hull_meV_per_atom": 17, "magnetic_order": "none"}, "notes_on_the_results": {"notes": ["VASP then ran HSE06 on five of the defect's structures and on the perfect cell, with the atoms held. Those are the states that were stable in r²SCAN or might become so, and the hybrid hasn't tested any other charge. The valence-band top is the perfect cell's highest level, moved by r²SCAN's step from its k-point to the true top, and the gap of 3.5 eV is HSE06's by our DFT code. These values leave out spin–orbit coupling, which narrows the ground state's gap by 0.23 eV.", "The study in r²SCAN has these doubts. At a charge of +5, but for the move of the valence-band top to HSE06's, holes are bound hardly more deeply than in the perfect crystal, if at all, and may lie on the host. So that charge isn't counted. Whether a charge more positive than +3 is stable isn't known, since that turns on an energy that this method can't give. No charge more negative than +1 was calculated. The defect may rearrange again to take more carriers, so which of those are stable isn't known. The hybrid ran only on its structures, so a level beside a charge of +5 and 0 isn't settled here either.", "As the Fermi level rises through the gap, the defect's charge seems to go from +5 to +3, then +1, then 0. (+5/+3) isn't settled, and came out 0.63 eV above the valence-band top and 2.89 eV below the conduction-band bottom. It takes more than one electron at once (negative U), and there the charge +4 lies 0.35 eV higher. (+3/+1) lies 1.96 eV above the valence-band top and 1.56 eV below the conduction-band bottom. It takes more than one electron at once (negative U), and there the charge +2 lies 0.62 eV higher. (+1/0) isn't settled: at a charge of 0, its electron might trap itself in so polar a crystal, and no distortion that would trap it was calculated. It isn't known whether the defect can turn negative.", "Counting from the valence-band top, the study from r²SCAN+rVV10's energies, in the same gap, has (+5/+3) at 0.64 eV; (+3/+1) at 1.89 eV; (+1/0) not settled. Not all of that study's levels are settled.", "At a charge of +3, it has 6 O at 2.25 to 2.41 Å. At a charge of +1, it has 6 O at 2.35 to 2.40 Å. At a charge of +5, it has 6 O at 2.11 Å.", "At a charge of +5 the correction for the cell's size is 3.1 eV. It takes the charge as a point, and hasn't been tested here at so high a charge, so what rests on that state is less sure than usual."]}, "run_times": {"this_property": ["Our DFT code, r²SCAN single point (19 atoms, 54 k-points): 9 s on 4 vCPUs (AMD EPYC).", "Our DFT code, r²SCAN single point (19 atoms, 144 k-points): 9 s on 16 vCPUs (AMD EPYC).", "Our DFT code, r²SCAN single point with band energies, 3 runs (19 atoms, 54 k-points): from 9 s (bands at 48 k-points) to 12 s (bands at 68 k-points) on 16 vCPUs (AMD EPYC), summing to 30 s.", "Our DFT code, r²SCAN single point with band energies (19 atoms, 80 k-points, bands at 4 k-points): 12 s on 4 vCPUs (AMD EPYC).", "Our DFT code, HSE06 single point with band energies (19 atoms, 54 k-points, bands at 3 k-points): 1.8 min on 16 vCPUs (AMD EPYC).", "Our DFT code, r²SCAN DFPT Γ-point phonons, permittivity and Born charges with their ground state (19 atoms, 54 k-points, further k-points of its own for the field's response): 49 s on 16 vCPUs (AMD EPYC).", "pydefect, finite-size charge corrections, 29 runs: 2 to 3 s each on 4 vCPUs, summing to 68 s.", "Its runs, timed or not, include those on the perfect crystal, and the semilocal search for the defect's structures."]}}